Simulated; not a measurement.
{"formula": "Cu3GeSeS3", "space_group": "Cm", "property": "Bader charges", "method": {"name": "r²SCAN, with Bader's analysis of the density", "program": "our DFT code", "known_error": "In our tests on over 100 crystals, our DFT code's and VASP's mean charges of an element differed by 0.01 e in the median, and by about 0.3 e at most, in perchlorates, where our DFT code's match a calculation with all the electrons."}, "notes": ["A Bader charge is not an oxidation state: in a salt it's usually smaller, and in an alloy it also counts how the atoms share the space.", "Our own script averages the atoms' charges, and gives any maximum of the density on a bond between two like atoms of a non-metal or metalloid to those atoms.", "Electrons between the atoms, as in an electride, count as an atom's unless the density has a maximum there."], "values": {"mean_charges_e": {"Cu": 0.56, "Ge": 1.23, "Se": -0.57, "S": -0.78}, "mean_basin_volumes_Å3": {"Cu": 13.5, "Ge": 14.2, "Se": 26.1, "S": 22.9}}, "structure": {"cell": {"a": 7.524, "b": 7.448, "c": 6.519, "beta": 125.09}, "sites": [["Cu", "2a", 0, 0, 0], ["Cu", "4b", 0.0021, 0.2642, 0.5233], ["Ge", "2a", 0.4896, 0, 0.0088], ["Se", "2a", 0.8769, 0, 0.2682], ["S", "2a", 0.3692, 0, 0.2575], ["S", "4b", 0.3702, 0.247, 0.7601]], "relaxed_in": "r²SCAN", "starting_structure": "a calculated one from the Open Quantum Materials Database"}, "ground_state": {"method": "r²SCAN", "program": "our DFT code", "energy_above_hull_meV_per_atom": 3, "magnetic_order": "none"}, "run_times": {"this_property": ["Our DFT code, r²SCAN single point with Bader charges (8 atoms, 600 k-points): 24 s on 16 vCPUs (AMD EPYC)."]}}